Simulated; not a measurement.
{"formula": "K3Na3MgBr8", "space_group": "R-3m", "property": "orbital make-up of the electronic states", "method": {"name": "r²SCAN+rVV10, with Löwdin's projections of the states", "program": "our DFT code", "known_error": "In our tests on 61 crystals, our DFT code and VASP agreed within 0.05 eV on a centre and 1 point on a share nine times in ten, but another choice of orbitals often changes a share by 10 to 60% of itself, and typically moves a centre by 0.1 eV, or by 0.3 for an early metal's d and 0.7 for a metal's p."}, "notes": ["Our DFT code projects the states on free atoms' orbitals, made orthogonal by Löwdin's method, and our own script averages over energy, so counts and shares are approximate.", "A shell's centre is the mean energy of the middle 80% of its filled states, over all its element's atoms, and its marks are the means around their 10% and 90% points. Its count includes its share of the bonds, so a formally empty shell has one too.", "Energies are from the valence-band top, and states are counted down to −17 eV. A shell may have gaps between its marks, so its centre is a mean and needn't be a level. Weight in a distant band can pull a mark far out, and the centre too.", "The shares of the highest filled and the lowest empty state are means over any states that are degenerate with them. Those within 0.3 eV can differ, since a flatter band nearby can outweigh that state.", "These states are calculated without spin–orbit coupling, which would split Br 4p.", "The remaining notes are on the crystal's structure and ground state.", "The gap of a halide in r²SCAN+rVV10 is typically 25 to 35% too narrow, by our tests."], "caution": "Some of these results are doubtful; see the notes after them.", "structure": {"cell": {"a": 8.495, "c": 22.327}, "sites": [["K", "9d", 0.5, 0, 0.5], ["Na", "9e", 0.5, 0, 0], ["Mg", "3a", 0, 0, 0], ["Br", "6c", 0, 0, 0.2595], ["Br", "18h", 0.1531, 0.8469, 0.0683]], "relaxed_in": "r²SCAN+rVV10", "starting_structure": "a calculated one from the Alexandria database"}, "values": {"filled_shells": {"K 3p": {"electrons_per_atom": 6.0, "centre_eV": -11.6, "lower_mark_eV": -11.8, "upper_mark_eV": -11.5}, "Br 4p": {"electrons_per_atom": 5.8, "centre_eV": -0.83, "lower_mark_eV": -1.8, "upper_mark_eV": -0.2}}, "shares_within_0.3_eV_of_the_valence_band_top_percent": {"Br 4p": 99, "the rest": 1}, "shares_within_0.3_eV_of_the_conduction_band_bottom_percent": {"Br 4p": 4, "the rest": 96}, "shares_of_the_highest_filled_state_percent": {"Br 4p": 99, "the rest": 1}, "shares_of_the_lowest_empty_state_percent": {"Br 4p": 2, "the rest": 98}}, "ground_state": {"method": "r²SCAN+rVV10", "program": "our DFT code", "energy_above_hull_meV_per_atom": 24, "magnetic_order": "none"}, "notes_on_the_results": {"notes": ["The highest energy at which K 3p holds most of the states is −11.40 eV, and the next band begins 8.70 eV above that.", "The rest of the states lies in shells that aren't named, such as most elements' outer s, or in no orbital, as between the atoms. At the conduction-band bottom it is so large that the named shells are a poor description. Most metals' empty p shells aren't projected on, so their neighbours' counts and shares take in part of that weight."]}, "run_times": {"this_property": ["Our DFT code, r²SCAN+rVV10 single point with density of states (15 atoms, 4×4×4 k-mesh, 8×8×8 k-mesh for the density of states): 26 s on 16 vCPUs (Intel Xeon)."]}}